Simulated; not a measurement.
{"formula": "Fe2InI8", "space_group": "Cm", "property": "refractive index and optical absorption", "method": {"name": "r²SCAN+U+rVV10 by independent particles, moved to HSE06's gap, without excitons, local fields, phonons or spin–orbit coupling", "program": "dft", "known_error": "We have no test on magnets, and in our tests on 54 other crystals with direct gaps over 1.2 eV, it missed the refractive index measured below the gap by 3% on average."}, "notes": ["In a magnet one shift for all transitions is crude, and those within an ion's own shell, which colour many such crystals, are missing. Local fields would lower the index and the absorption most for light polarised perpendicular to its chains. If p, d or f levels of I form a band edge, spin–orbit coupling mixes them, which can brighten a weak or forbidden transition, though not one that parity forbids, and can shrink the spread between polarisations.", "Spin–orbit coupling, which is left out, narrows the band gap by an estimated 0.12 eV, and may move the onsets by as much.", "The onsets share the error of HSE06's gap. In our tests on 44 magnetic insulators of 3d metals, HSE06 missed the measured gap, mostly an edge of absorption, by 0.7 eV on average, and was usually too wide.", "The remaining notes are on the crystal's structure and ground state.", "In our tests on five chlorides and bromides, the gap in r²SCAN with a U was up to 1.5 eV too narrow.", "With spin–orbit coupling a gap in r²SCAN+U+rVV10 is usually too narrow, so it needn't be nearer the real one than the gap without.", "r²SCAN+U+rVV10 can choose the wrong magnetic order, or give one to a crystal that really has none.", "With a U, an order of the d orbitals can distort a crystal far more than it really does."], "caution": "The crystal's structure or ground state is in some doubt; see the notes after the results.", "values": {"refractive_index_at_long_wavelengths": 2.37, "electronic_permittivity": 5.6, "refractive_index_at_589_nm": 2.6, "refractive_index_at_589_nm_by_polarisation": {"along b": 2.37, "at 10° from c": 2.59, "at 12° from a": 2.84}, "birefringence_at_long_wavelengths": 0.201, "birefringence_at_589_nm": 0.469, "abbe_number": null, "onset_of_direct_absorption_at_1_per_μm_eV": 1.47, "onset_above_band_gap_eV": 0.05, "onset_of_direct_absorption_at_10_per_μm_eV": 1.84, "direct_absorption_at_589_nm_per_μm": 11, "efficiency_of_an_ideal_solar_cell_0.5_μm_thick_by_direct_absorption_percent": 30.7}, "structure": {"cell": {"a": 14.697, "b": 8.438, "c": 6.91, "beta": 91.46}, "sites": [["Fe", "2a", 0, 0, 0], ["Fe", "2a", 0.3534, 0, 0.2208], ["In", "2a", 0.1724, 0, 0.6146], ["I", "2a", 0.0042, 0, 0.3834], ["I", "2a", 0.3555, 0, 0.8495], ["I", "2a", 0.5161, 0, 0.3347], ["I", "2a", 0.8338, 0, 0.8842], ["I", "4b", 0.0994, 0.2401, 0.8582], ["I", "4b", 0.2635, 0.2376, 0.3656]], "relaxed_in": "r²SCAN+U+rVV10 (U = 2.5 eV on Fe)", "starting_structure": "a calculated one from the Alexandria database"}, "ground_state": {"method": "r²SCAN+U+rVV10", "program": "dft", "energy_above_hull_meV_per_atom": 85, "magnetic_order": "antiferromagnetic"}, "notes_on_the_results": {"notes": ["Every transition is moved up by 0.47 eV, which makes the least direct gap 1.46 eV, as in HSE06. The band gap in HSE06 is 1.42 eV, and without phonons nothing is absorbed between the two.", "The transition across r²SCAN+U+rVV10's least direct gap is weak: its Kane energy 2|p|²/m is 0.04 eV, as a mean over polarisations. That is summed over the 2 transitions within about 0.03 eV of the lowest. No transition at that point up to 3.0 eV higher has a mean Kane energy of 1 eV.", "Some polarisation reaches 1 per μm at 1.46 eV, and at 1.60 eV all of them do, a spread of 0.14 eV. The first polarisation lies along b and the last at 14° from a, 90° apart.", "Up to 8 eV, the mean ε₂, smoothed by 0.1 eV, has a peak of 4.1 at 2.5 eV.", "Light of 589 nm lies above the direct gap, so the index there is the real part of a complex one, which we haven't tested and which can change fast with the wavelength. The mean index doesn't rise from 656 nm to 486, where it is 2.61 and 2.38, so it has no Abbe number.", "Sunlight (AM1.5G) offers 32.0 mA/cm² above the band gap of 1.42 eV, of which a film 500 nm thick on a mirror, with no reflection at its front, absorbs 29.7. With only the radiative loss of a perfect absorber with that gap, a film's efficiency would be 30.7%.", "The remaining notes are on the crystal's structure and ground state.", "The crystal's relaxation began in space group C2/m with 11 atoms in the primitive cell, and didn't keep that symmetry.", "The ground state's band edges weren't searched for again with spin–orbit coupling, so its gap with that may be too wide."]}, "run_times": {"this_property": ["HSE06 single point with band energies (22 atoms, 12 k-points, bands at 8 k-points, spin-polarised): 4.1 min on 32 vCPUs (Intel Xeon).", "r²SCAN+U+rVV10 single point with independent-particle optics (22 atoms, 48 k-points, 24-point k-mesh for the optics, 344 bands, k·p interpolation between the k-points, spin-polarised): 7.8 min on 16 vCPUs (Intel Xeon).", "r²SCAN+U+rVV10 single point with independent-particle optics (22 atoms, 48 k-points, 1 k-point for the optics, 59 empty bands, spin-polarised): 5.0 min on 16 vCPUs (Intel Xeon).", "Together these used 5.6 vCPU-hours."]}}